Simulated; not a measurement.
{"formula": "CsK2UF6", "space_group": "R3", "property": "Bader charges", "method": {"name": "r²SCAN+U (U = 1 eV on uranium), with Bader's analysis of the density", "program": "our DFT code", "known_error": "In our tests on over 100 crystals, our DFT code's and VASP's mean charges of an element differed by 0.01 e in the median, and by about 0.3 e at most, in perchlorates, where our DFT code's match a calculation with all the electrons."}, "notes": ["A Bader charge is not an oxidation state: in a salt it's usually smaller, and in an alloy it also counts how the atoms share the space.", "Our own script averages the atoms' charges, and gives any maximum of the density on a bond between two like atoms of a non-metal or metalloid to those atoms.", "The values leave out spin–orbit coupling.", "The remaining notes are on the crystal's structure and ground state.", "The ground state's moments on uranium are the spins alone, without the orbital moments that spin–orbit coupling brings. The real moments on uranium, and their order, may be quite different, or they may vanish.", "In our tests on UO₂, CeO₂ and CeF₃, the gap in r²SCAN+U was about 1 to 3 eV too narrow (against the measured gaps in Chen and Kaltsoyannis, J. Phys. Chem. C 126, 11426, 2022; Lukens et al., Chemical Science, 2023; and Itoh et al., Journal of Luminescence, 2009).", "With spin–orbit coupling a gap in r²SCAN+U is usually too narrow, so it needn't be nearer the real one than the gap without.", "r²SCAN+U can choose the wrong magnetic order, or give one to a crystal that really has none."], "caution": "The crystal's structure or ground state is in some doubt; see the notes after the results.", "values": {"mean_charges_e": {"Cs": 0.92, "K": 0.89, "U": 2.33, "F": -0.84}, "mean_basin_volumes_Å3": {"Cs": 38.3, "K": 20.1, "U": 21.9, "F": 19.1}}, "structure": {"cell": {"a": 6.714, "c": 17.222}, "sites": [["Cs", "3a", 0, 0, 0], ["K", "3a", 0, 0, 0.2204], ["K", "3a", 0, 0, 0.7332], ["U", "3a", 0, 0, 0.5189], ["F", "9b", 0.0332, 0.3397, 0.1275], ["F", "9b", 0.1056, 0.7119, 0.2777]], "relaxed_in": "r²SCAN+U (U = 1 eV on uranium)", "starting_structure": "a calculated one from the Alexandria database"}, "ground_state": {"method": "r²SCAN+U", "program": "our DFT code", "energy_above_hull_meV_per_atom": 54, "magnetic_order": "ferromagnetic", "kind_of_order_is_decided_in_this_method": false}, "notes_on_the_results": {"notes": ["The basins leave out 4% of the cell, where the density is under 0.001 electrons per bohr³.", "The remaining notes are on the crystal's structure and ground state.", "The magnetic order is undecided, since the lowest states are too close to rank with confidence."]}, "run_times": {"this_property": ["Our DFT code, r²SCAN+U single point with Bader charges (10 atoms, 6×6×6 k-mesh, spin-polarised): 47 s on 16 vCPUs (Intel Xeon)."]}}